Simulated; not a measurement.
{"formula": "MnFe2Al3", "space_group": "Pmmm", "property": "electric field gradients and quadrupole couplings", "method": {"name": "r²SCAN", "program": "dft", "known_error": "In our tests on 74 crystals, none a known magnet or with a U, 83 quadrupole couplings lay typically 10% from the measured ones, but small ones can be far off, and in four salts with nearly degenerate d orbitals Fe's Mössbauer splittings were mostly 1.6 to 3 times too large."}, "notes": ["The gradients are for atoms at rest. Vzz is the tensor's principal value of largest size. A coupling is the size of eQVzz/h, for the isotope's tabulated quadrupole moment Q (Stone, IAEA, INDC(NDS)-0833, 2021). A site's number counts its element's sites in the structure's order.", "The gradients are those of the magnetic state, whose order, uneven filling of the orbitals or slight distortion can give a site a gradient or an asymmetry that the structure's symmetry forbids. Where it makes a site's atoms differ, the largest is given. An NQR line leaves out the hyperfine field of that order, which would split it.", "The remaining notes are on the crystal's structure and ground state.", "r²SCAN puts the magnetic metals Cr, Fe and Co too low in energy beside many of their compounds, so one that has been made can seem unstable, most of all where that element is among its competing phases.", "r²SCAN can give a metal moments that are too large, or that the real one lacks, and can choose the wrong order."], "caution": "Some of these results are doubtful; see the notes after them.", "structure": {"cell": {"a": 2.679, "b": 3.67, "c": 8.021}, "sites": [["Mn", "1a", 0, 0, 0], ["Fe", "2q", 0, 0, 0.3359], ["Al", "1h", 0.5, 0.5, 0.5], ["Al", "2t", 0.5, 0.5, 0.1697]], "relaxed_in": "r²SCAN", "starting_structure": "a calculated one from the Alexandria database"}, "values": {"sites": {"Mn": {"Vzz_1e21_V_per_m2": 5.56, "asymmetry": 0.1, "isotope": "55Mn", "quadrupole_coupling_size_MHz": 44.4, "highest_NQR_line_MHz": 13.3}, "Fe": {"Vzz_1e21_V_per_m2": -2.19, "asymmetry": 0.66}, "Al1": {"Vzz_1e21_V_per_m2": -0.83, "asymmetry": 0.27, "Vzz_axis": "along b", "isotope": "27Al", "quadrupole_coupling_size_MHz": 2.93, "highest_NQR_line_MHz": 0.867}, "Al2": {"Vzz_1e21_V_per_m2": -0.89, "asymmetry": 0.22, "Vzz_axis": "along b", "isotope": "27Al", "quadrupole_coupling_size_MHz": 3.15, "highest_NQR_line_MHz": 0.937}}}, "ground_state": {"method": "r²SCAN", "program": "dft", "energy_above_hull_meV_per_atom": 2, "magnetic_order": "antiferromagnetic"}, "notes_on_the_results": {"notes": ["By Löwdin's projections, Al1's p orbital along the axis of Vzz holds 0.96 electrons, and the two across it 0.80 each on average; Al2's p orbital along the axis of Vzz holds 0.96 electrons, and the two across it 0.81 each on average. These counts move charge from anions to cations, so they compare only between sites with like neighbours, and to about 0.03 electron. In our tests an imbalance of under 0.2 electron followed the gradient poorly.", "At Mn and Fe, a coarser mesh of k-points may change the gradient by up to a quarter, or by 0.04 × 10²¹ V/m² where it is small.", "The remaining notes are on the crystal's structure and ground state.", "The crystal's relaxation began in space group P4/mmm with 6 atoms in the primitive cell, and didn't keep that symmetry."]}, "run_times": {"this_property": ["r²SCAN single point with electric field gradients, 2 runs (12 atoms, spin-polarised): 62 s (560 k-points) and 2.2 min (1,260 k-points) on 4 vCPUs (Intel Xeon).", "r²SCAN single point (12 atoms, 560 k-points, spin-polarised): 79 s on 4 vCPUs (Intel Xeon).", "Together these used 18 vCPU-minutes."]}}